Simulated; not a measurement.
{"series": "MoH2* + H* → MoH* + H2*, on the clean faces of conductors", "what_changes": "the face", "about": "These values are gathered from the members' own records, and the series may have further members that aren't given here. A pair of members is compared in the methods that have both. The methods disagree on it if two put it in opposite orders, each by more than any stated margin, and it's otherwise too close to tell if one is within that margin. Signs are counted likewise. A percentage is null where the mean size is within the margin. Agreement between methods doesn't show that they're right.", "quantities": [{"quantity": "the reaction's energy, in eV", "methods_and_checks": ["Plane-wave PAW DFT. rev-vdW-DF2 made the structures and vibrations, from starts that learned potentials proposed, and r²SCAN+rVV10, optB88-vdW and RPBE are single points on those structures. optB88-vdW is close kin to rev-vdW-DF2, so their agreement shows little, and RPBE has no dispersion, so it binds large fragments too weakly. A star marks what is adsorbed. Each fragment is alone in its cell on a clean face, where a film that grows is crowded and rough. Energies are electronic, with no zero-point energy unless they say so. Against 9 binding energies of H, O and small molecules on Ru, Rh and Ir, derived from measurements, the mean absolute error was 0.33 eV (29% of the mean size) in rev-vdW-DF2, 0.49 (43%) in r²SCAN+rVV10, 0.33 (29%) in optB88-vdW and 0.29 (25%) in RPBE. In rev-vdW-DF2, all of them were too strong. RPBE's error is mostly that of NH₃ and two alkanes, which it binds too weakly or not at all. In rev-vdW-DF2, 7 differences between them of over 0.2 eV (0.61 on average) were 25% off, and 100% had the right sign. So rev-vdW-DF2 missed our pass mark (0.2 eV and 25%, with differences under 50% off and 85% right in sign). Trends between faces are barely tested. No measured case had a halogen, a precursor or a large ligand, or was on Mo or a compound. In all 26 whole reactions that were checked against tabulated enthalpies (of metal halides, carbonyls and RuO₄), all four methods put the way from the gaseous precursor to the film too far uphill, by a mean 1.6 to 1.9 eV a molecule (47% to 57% of the mean size). Their spread doesn't show this error, and how it's shared among the steps is unknown."], "members": [{"member": "Mo(110)", "rev-vdW-DF2": 1.01, "r²SCAN+rVV10": 1.07, "optB88-vdW": 1.04, "RPBE": 0.97}, {"member": "Mo(111)", "rev-vdW-DF2": 1.05, "r²SCAN+rVV10": 1.19, "optB88-vdW": 1.03, "RPBE": 1.02}, {"member": "Mo(321)", "rev-vdW-DF2": 0.97, "r²SCAN+rVV10": 1.08, "optB88-vdW": 0.95, "RPBE": 0.93}, {"member": "Mo₃Si(110)", "rev-vdW-DF2": -0.04, "r²SCAN+rVV10": 0.01, "optB88-vdW": -0.06, "RPBE": -0.06}, {"member": "Mo₅Si₃(110)", "rev-vdW-DF2": 0.97, "r²SCAN+rVV10": 1.07, "optB88-vdW": 0.91, "RPBE": 0.78}, {"member": "hexagonal MoSi₂(10-11)", "note": "MoH2* moves an atom of the slab by 1.46 Å, so it doesn't simply lie on the face as that was cut. MoH2* has an atom of Mo sunk below the slab's outer ones, and lies 0.26 eV in rev-vdW-DF2 under its lowest pose without that. Sites under a face weren't sought, so another face's or fragment's may have been missed.", "rev-vdW-DF2": 0.8, "r²SCAN+rVV10": 1.06, "optB88-vdW": 0.73, "RPBE": 0.5}, {"member": "tetragonal MoSi₂(110)", "rev-vdW-DF2": 0.62, "r²SCAN+rVV10": 0.68, "optB88-vdW": 0.66, "RPBE": 0.6}, {"member": "tetragonal MoSi₂(112)", "rev-vdW-DF2": 0.91, "r²SCAN+rVV10": 1.11, "optB88-vdW": 0.88, "RPBE": 0.83}, {"member": "β-Mo₂N(001)", "rev-vdW-DF2": 0.85, "r²SCAN+rVV10": 0.91, "optB88-vdW": 0.84, "RPBE": 0.85}]}, {"quantity": "the barrier, as the rise from the reactants to the highest of them, the top and the products, in eV"}]}